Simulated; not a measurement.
{"material": "amorphous SiO₂/largely crystalline HfO₂ with an oxide layer of 75% Ti and 25% Be", "family": "dipole layers between amorphous silica and largely crystalline hafnia", "design": {"dopant": "Ti", "codopant": "Be", "share": 25}, "added_cations_1e14_per_cm2": {"Be": 1.81, "Ti": 5.44}, "method": "Learned potentials made this structure. NEP89 quenched the two films, and PET-MAD relaxed them, and then, with every mass set to 25 u, melted the middle of the stack at 5000 K, held it at 3200 K for 4.5 ps, cooled it to 1400 K in 9 ps and then to 100 K, and relaxed it. r²SCAN at 500 eV (PAW, Γ point, dipole correction) then relaxed it for up to 12 steps, towards 0.12 eV/Å. Atoms tagged 0 stayed where the potentials put them, and those tagged 2 moved as one body. The undoped stacks' and crystalline oxides' values were calculated beforehand in the DFT code, with the same PAW files. A threshold shift is the vacuum step of a blank, which is the same stack with a layer of HfO₂, less this stack's.", "check_against_measurements": "This method missed its check: for six elements, differences between mean shifts were 0.32 V off, where 0.25 was allowed and predicting no change gives 0.44. That supports a large change's direction, and not its size. The other quantities are unchecked. No measured shift was compared for Be. Measured with Ti alone, in other stacks: about +0.25 V for 1 nm of its oxide (Maeng et al., Applied Physics Letters 96, 082905, 2010).", "limits": "There is no silicon channel, gate metal or fixed charge, and the layer was put at the interface by hand. The potentials have no explicit long-range electrostatics. PET-MAD's energies favour large dipoles more than r²SCAN's do, so it probably exaggerates differences between layers. The slab's free faces can set its gap. The melt's height is fixed by an assumed volume for each oxide, which the added thickness mostly repeats.", "note": "This is one small glass. Its step scatters from glass to glass by 0.6 to 1.2 V, depending on the layer, so only the mean of many is a prediction. A state's shares are as the DFT code divides it among the atoms, and another division would give other shares.", "zero_of_the_shifts": "The blank only adds HfO₂ to HfO₂, which should shift nothing, yet its vacuum step lies 0.26 ± 0.05 V from that of the stack with no layer, for an unknown cause. So the zero of these shifts is unsure by about that much, and those from the blank were mostly more negative than the measured ones. This layer's mean shift is negative from the blank and positive from the stack with no layer, so the calculation doesn't show which way it moves a threshold.", "threshold_shift_of_all_cells_V": {"mean": -0.066, "standard_error": 0.066, "cells": 126, "mean_from_the_stack_with_no_layer": 0.199}, "r2SCAN": {"vacuum_step_hafnia_less_silica_eV": -0.437, "slab_gap_eV": 2.996, "highest_filled_state_shares": {"O": 0.96, "Si": 0.0, "Hf": 0.04, "Be": 0.0, "Ti": 0.0}, "lowest_empty_state_shares": {"O": 0.2, "Si": 0.0, "Hf": 0.05, "Be": 0.0, "Ti": 0.75}, "threshold_shift_V": -0.839, "largest_force_left_eV_per_angstrom": 0.074, "dopants": {"Be": {"effective_coordination_number": 2.89, "oxygen_bond_angstrom": 1.534, "share_of_its_oxygens_on_Si": 0.83, "share_of_its_oxygens_on_Hf": 0.0}, "Ti": {"effective_coordination_number": 4.35, "oxygen_bond_angstrom": 1.869, "share_of_its_oxygens_on_Si": 0.14, "share_of_its_oxygens_on_Hf": 0.73}}, "Si_O_Si_bridges": 42, "oxygens_on_one_Si": 11, "O_O_bonds": 0}, "structure_from_the_learned_potentials": {"cell_angstrom": [10.5, 10.5, 29.0], "elements": "O O O O O O Si O Si Si Si O O O O O Si Si Si O O O O O O Si Si Si O O O Si O O O O Si O O O O Si O O O O Si Si O O Si Si O O Si O O O O O Si Si Si Si O O O Si O O O Si O O Hf O O Hf Hf Hf O O O Hf O O O O Hf O O O Hf O O Hf O O O O Hf O Hf O O Hf O O O O O O Hf Hf Hf O Hf Hf O O O Hf Hf O Hf O O O Hf O Hf O O O O O O O O Hf Hf O O Hf Be Be O Ti O O O O Ti O O Ti Ti O Ti Ti O O O O O O", "tags": "0100011001001011101011011001110111101000011011110111000011000001101010102222111211211221221221212221112212222111221111111222111212112121212222111111111111111111111111", "positions_angstrom": [[2.609, 7.785, 8.429], [5.595, 3.144, 12.58], [5.663, 5.964, 8.646], [4.306, 8.141, 6.481], [8.296, 1.01, 6.318], [3.286, 5.212, 14.716], [9.296, 0.758, 12.241], [8.242, 5.737, 7.641], [5.286, 4.387, 8.58], [8.788, 7.754, 13.722], [10.488, 8.053, 6.595], [6.395, 3.799, 7.57], [2.342, 3.422, 10.279], [2.153, 3.563, 5.861], [5.283, 3.87, 10.11], [1.334, 9.622, 9.587], [2.586, 4.953, 13.298], [8.825, 5.439, 6.155], [1.272, 8.042, 9.273], [3.838, 4.085, 7.918], [4.04, 1.37, 9.62], [1.66, 6.272, 12.968], [0.274, 1.742, 6.151], [8.722, 2.236, 12.406], [1.747, 3.565, 13.472], [6.728, 1.001, 6.648], [0.624, 3.317, 6.395], [1.676, 0.018, 12.904], [7.746, 6.812, 9.955], [9.989, 0.505, 10.817], [6.477, 1.127, 8.276], [5.401, 0.489, 9.344], [8.972, 6.561, 14.739], [6.079, 0.395, 10.79], [7.702, 7.25, 12.567], [6.797, 8.0, 7.665], [0.89, 3.268, 9.483], [1.538, 8.068, 6.077], [9.853, 0.628, 8.345], [2.889, 5.972, 6.406], [6.051, 10.086, 6.224], [1.073, 7.578, 12.244], [1.416, 1.58, 9.34], [4.785, 4.361, 5.501], [2.392, 1.012, 11.766], [10.153, 3.373, 10.399], [2.744, 1.828, 10.419], [0.331, 0.344, 9.538], [9.567, 6.902, 5.857], [6.911, 4.108, 14.648], [6.488, 10.188, 12.215], [7.609, 6.082, 11.404], [9.976, 4.324, 5.825], [4.895, 9.647, 8.545], [7.15, 6.618, 8.458], [6.222, 2.207, 5.664], [10.122, 7.959, 12.827], [1.066, 7.231, 10.637], [7.487, 4.775, 5.392], [0.604, 3.731, 7.949], [3.409, 4.463, 6.384], [5.507, 8.925, 7.227], [6.265, 3.812, 5.95], [5.143, 4.39, 11.664], [1.891, 8.981, 12.402], [0.049, 7.833, 8.247], [8.467, 4.821, 11.659], [2.859, 7.511, 6.845], [8.199, 9.045, 14.498], [9.984, 9.557, 6.246], [6.221, 0.548, 13.615], [9.77, 0.587, 6.738], [8.946, 3.693, 21.594], [1.953, 8.944, 21.601], [7.196, 10.358, 22.079], [3.696, 1.298, 23.608], [0.185, 4.626, 19.964], [2.027, 0.392, 18.979], [2.064, 4.135, 19.354], [5.448, 2.445, 23.182], [0.295, 10.333, 19.886], [5.997, 5.814, 11.725], [3.701, 8.99, 23.559], [8.952, 10.373, 19.143], [9.726, 3.821, 14.665], [1.949, 6.222, 21.791], [7.199, 6.549, 23.604], [8.526, 0.009, 17.163], [7.197, 5.108, 22.078], [1.948, 3.695, 21.597], [7.68, 1.585, 15.433], [5.451, 3.691, 21.595], [3.697, 10.357, 22.083], [3.478, 4.023, 17.769], [8.947, 8.942, 21.598], [7.006, 10.11, 15.654], [0.199, 6.549, 23.606], [5.446, 0.971, 21.794], [7.198, 1.3, 23.604], [6.218, 3.312, 17.697], [9.661, 5.321, 16.074], [4.937, 9.512, 15.531], [8.947, 2.446, 23.179], [3.699, 3.74, 23.553], [9.478, 5.975, 18.169], [1.95, 7.694, 23.184], [1.948, 0.972, 21.793], [0.197, 1.3, 23.606], [3.7, 6.547, 23.604], [3.772, 4.991, 20.056], [0.659, 6.835, 16.262], [3.288, 7.699, 16.21], [0.198, 10.359, 22.082], [3.698, 5.108, 22.078], [0.534, 7.5, 18.039], [1.582, 2.27, 18.992], [2.799, 5.605, 16.596], [7.628, 7.068, 18.103], [8.974, 1.899, 18.861], [1.889, 6.114, 18.488], [5.709, 8.814, 12.265], [5.449, 7.694, 23.18], [1.948, 2.445, 23.182], [0.197, 8.99, 23.557], [5.499, 9.49, 19.417], [3.652, 10.109, 19.88], [4.63, 2.106, 19.255], [8.948, 0.969, 21.791], [2.955, 9.707, 15.993], [5.446, 8.943, 21.595], [5.314, 3.935, 19.441], [7.164, 10.334, 19.994], [5.449, 6.22, 21.789], [9.138, 8.387, 18.538], [7.195, 8.991, 23.554], [7.506, 5.573, 16.735], [7.198, 3.742, 23.556], [6.033, 7.657, 19.139], [0.195, 3.742, 23.553], [0.198, 5.11, 22.079], [8.948, 7.694, 23.183], [8.949, 6.221, 21.792], [1.148, 4.306, 16.267], [8.992, 3.94, 19.233], [6.026, 7.443, 12.801], [9.128, 3.472, 11.557], [5.809, 0.239, 17.656], [5.187, 7.566, 15.778], [9.087, 3.638, 17.223], [8.127, 10.144, 12.189], [5.561, 7.026, 14.209], [0.126, 0.479, 13.192], [9.03, 1.825, 16.726], [4.961, 5.866, 16.698], [6.829, 8.206, 16.646], [4.862, 1.784, 17.448], [6.294, 2.447, 14.155], [3.221, 0.789, 17.218], [0.739, 3.065, 14.969], [6.135, 4.472, 16.213], [5.115, 2.505, 15.585], [3.67, 4.851, 12.098], [1.541, 9.329, 17.63], [7.216, 4.846, 19.771], [0.15, 1.586, 16.028], [2.367, 0.1, 14.357]]}, "structure_after_r2SCAN": {"cell_angstrom": [10.5, 10.5, 29.0], "elements": "O O O O O O Si O Si Si Si O O O O O Si Si Si O O O O O O Si Si Si O O O Si O O O O Si O O O O Si O O O O Si Si O O Si Si O O Si O O O O O Si Si Si Si O O O Si O O O Si O O Hf O O Hf Hf Hf O O O Hf O O O O Hf O O O Hf O O Hf O O O O Hf O Hf O O Hf O O O O O O Hf Hf Hf O Hf Hf O O O Hf Hf O Hf O O O Hf O Hf O O O O O O O O Hf Hf O O Hf Be Be O Ti O O O O Ti O O Ti Ti O Ti Ti O O O O O O", "tags": "0100011001001011101011011001110111101000011011110111000011000001101010102222111211211221221221212221112212222111221111111222111212112121212222111111111111111111111111", "positions_angstrom": [[2.609, 7.785, 8.429], [5.627, 3.301, 12.613], [5.663, 5.964, 8.646], [4.306, 8.141, 6.481], [8.296, 1.01, 6.318], [3.534, 5.415, 14.612], [9.39, 0.887, 12.249], [8.242, 5.737, 7.641], [5.286, 4.387, 8.58], [8.903, 7.932, 13.668], [10.488, 8.053, 6.595], [6.395, 3.799, 7.57], [2.397, 3.482, 10.235], [2.153, 3.563, 5.861], [5.327, 3.886, 10.112], [1.35, 9.668, 9.533], [2.746, 5.147, 13.24], [8.825, 5.439, 6.155], [1.277, 8.082, 9.26], [3.838, 4.085, 7.918], [4.054, 1.4, 9.553], [1.759, 6.44, 12.993], [0.274, 1.742, 6.151], [8.827, 2.368, 12.429], [1.946, 3.741, 13.405], [6.728, 1.001, 6.648], [0.624, 3.317, 6.395], [1.775, 0.132, 12.899], [7.784, 6.858, 9.926], [10.092, 0.62, 10.83], [6.477, 1.127, 8.276], [5.405, 0.496, 9.34], [9.147, 6.729, 14.65], [6.082, 0.473, 10.785], [7.799, 7.418, 12.52], [6.797, 8.0, 7.665], [0.931, 3.318, 9.481], [1.538, 8.068, 6.077], [9.853, 0.628, 8.345], [2.889, 5.972, 6.406], [6.051, 10.086, 6.224], [1.166, 7.718, 12.228], [1.447, 1.633, 9.314], [4.785, 4.361, 5.501], [2.471, 1.123, 11.75], [10.218, 3.454, 10.418], [2.792, 1.892, 10.38], [0.364, 0.399, 9.522], [9.567, 6.902, 5.857], [7.135, 4.303, 14.576], [6.561, 10.358, 12.235], [7.711, 6.187, 11.411], [9.976, 4.324, 5.825], [4.895, 9.647, 8.545], [7.15, 6.618, 8.458], [6.222, 2.207, 5.664], [10.213, 8.158, 12.749], [1.117, 7.305, 10.643], [7.487, 4.775, 5.392], [0.604, 3.731, 7.949], [3.409, 4.463, 6.384], [5.507, 8.925, 7.227], [6.265, 3.812, 5.95], [5.214, 4.502, 11.634], [2.0, 9.11, 12.362], [0.049, 7.833, 8.247], [8.651, 4.993, 11.705], [2.859, 7.511, 6.845], [8.326, 9.217, 14.461], [9.984, 9.557, 6.246], [6.35, 0.759, 13.603], [9.77, 0.587, 6.738], [9.331, 4.025, 21.528], [2.338, 9.276, 21.535], [7.581, 10.69, 22.013], [4.081, 1.63, 23.542], [0.553, 4.913, 19.903], [2.368, 0.656, 18.946], [2.418, 4.385, 19.299], [5.833, 2.777, 23.116], [0.636, 10.616, 19.839], [6.126, 5.865, 11.712], [4.086, 9.322, 23.493], [9.295, 10.614, 19.096], [9.927, 4.03, 14.595], [2.334, 6.554, 21.725], [7.584, 6.881, 23.538], [8.799, 0.235, 17.135], [7.582, 5.44, 22.012], [2.333, 4.027, 21.531], [7.88, 1.786, 15.41], [5.836, 4.023, 21.529], [4.082, 10.689, 22.017], [3.689, 4.221, 17.645], [9.332, 9.274, 21.532], [7.24, 10.323, 15.701], [0.584, 6.881, 23.54], [5.831, 1.303, 21.728], [7.583, 1.632, 23.538], [6.487, 3.591, 17.624], [9.897, 5.551, 15.998], [5.18, 9.72, 15.562], [9.332, 2.778, 23.113], [4.084, 4.072, 23.487], [9.785, 6.175, 18.106], [2.335, 8.025, 23.118], [2.333, 1.304, 21.727], [0.582, 1.632, 23.54], [4.085, 6.879, 23.538], [4.139, 5.297, 19.962], [0.85, 7.119, 16.172], [3.531, 7.904, 16.159], [0.583, 10.691, 22.016], [4.083, 5.44, 22.012], [0.808, 7.723, 17.961], [1.88, 2.523, 18.972], [3.058, 5.807, 16.505], [7.928, 7.26, 18.14], [9.298, 2.146, 18.809], [2.174, 6.334, 18.368], [5.783, 8.983, 12.35], [5.834, 8.026, 23.114], [2.333, 2.777, 23.116], [0.582, 9.322, 23.491], [5.849, 9.74, 19.381], [4.026, 10.416, 19.826], [4.91, 2.453, 19.227], [9.333, 1.301, 21.725], [3.191, 9.912, 15.974], [5.831, 9.275, 21.529], [5.685, 4.248, 19.398], [7.507, 10.623, 19.926], [5.834, 6.552, 21.723], [9.433, 8.604, 18.517], [7.58, 9.323, 23.488], [7.761, 5.847, 16.68], [7.583, 4.074, 23.49], [6.348, 7.891, 19.166], [0.58, 4.074, 23.487], [0.583, 5.442, 22.013], [9.334, 8.026, 23.116], [9.334, 6.553, 21.726], [1.361, 4.57, 16.145], [9.371, 4.194, 19.181], [6.204, 7.662, 12.889], [9.24, 3.612, 11.597], [6.084, 0.536, 17.627], [5.445, 7.791, 15.832], [9.323, 3.879, 17.167], [8.196, 10.3, 12.148], [5.856, 7.174, 14.292], [0.224, 0.582, 13.192], [9.257, 2.067, 16.676], [5.2, 6.088, 16.728], [7.074, 8.445, 16.718], [5.104, 2.075, 17.417], [6.463, 2.642, 14.137], [3.494, 1.021, 17.172], [0.943, 3.284, 14.906], [6.41, 4.744, 16.144], [5.317, 2.729, 15.562], [3.745, 5.061, 11.968], [1.855, 9.553, 17.614], [7.601, 5.178, 19.675], [0.379, 1.819, 15.984], [2.519, 0.224, 14.325]]}, "run_times": ["melt and quench of 2 cells with the learned potential PET-MAD, 64 runs (166 atoms): 2,324 to 5,666 s each on 4 vCPUs (AMD EPYC, Intel Xeon).", "r²SCAN relaxation, 128 runs (166 atoms): 115 to 806 s each on 16 vCPUs (AMD EPYC, Intel Xeon).", "HSE06 single point, 4 runs (166 atoms): 637 to 804 s each on 16 vCPUs (AMD EPYC, Intel Xeon)."]}